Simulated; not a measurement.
{"material": "β-Al₀.₇₅Ga₁.₂₅O₃/β-Al₀.₂₅Ga₁.₇₅O₃ on β-Al₀.₂₅Ga₁.₇₅O₃(010)", "family": "junctions of β-Ga₂O₃'s alloys", "design": {"substrate": "beta-Al0.25Ga1.75O3", "face": "010", "first": "beta-Al0.75Ga1.25O3", "second": "beta-Al0.25Ga1.75O3"}, "junction": "β-Al₀.₇₅Ga₁.₂₅O₃/β-Al₀.₂₅Ga₁.₇₅O₃ on β-Al₀.₂₅Ga₁.₇₅O₃(010)", "structure": "β-gallia", "substrate": "β-Al₀.₂₅Ga₁.₇₅O₃", "face": "(010)", "method": {"program": "dft", "version": "0.2.0 for most permittivities and relaxations of superlattices", "settings": "PAW at 520 eV. Each layer is relaxed in r²SCAN as a strained bulk crystal. Its band edges are those of a dielectric-dependent hybrid, which is PBE0 with its share of exact exchange set once to the inverse of the layer's electronic permittivity in r²SCAN. r²SCAN adds the shifts from a finer k-mesh and from spin–orbit coupling. The potentials at the atoms of an r²SCAN superlattice line up the two layers, whose middles are held while the interfaces relax, and the barriers are the mean of its two interfaces'."}, "check_against_measurements": {"summary": "The barrier for electrons was compared with 10 measured junctions of β-(Al,Ga)₂O₃ on β-Ga₂O₃ (Bhuiyan et al., 2020, 2021 and 2023; Wakabayashi et al., 2018), each a valence offset from photoemission plus measured gaps, with up to 52% Al, which was rounded to eighths. Its mean error was 0.07 eV in a value and 0.12 eV in a change between two junctions, but nine of the ten come from one laboratory and are uncertain by 0.15 to 0.2 eV, and four are on (100), which isn't offered here since its calculated value depends by up to 0.2 eV on where the alloy's cell is cut. The barrier for holes, on which the type of alignment rests, failed its check, and the face's effect, alloys with In or more Al, other substrates and the gaps are unchecked.", "properties": {"barrier for electrons": {"bar": "met", "least_change_taken_as_resolved": "0.2 eV"}}, "failed": {"barrier for holes": "an error in a change of 0.133 eV, against a bar of 0.06 and 0.125 for predicting no change"}}, "warnings": "An alloy is one small ordered cell, the interfaces are undoped, and the atoms don't vibrate. Whether a layer could be grown, or would relax its strain, separate or take another structure, is untested.", "definitions": "The barrier for electrons is the second layer's conduction edge less the first's, and that for holes is the first's valence edge less the second's. Of the four methods, the last is the result, and the only one that the check against measurements speaks of. The substrate only sets the lattice in the plane. Strain is positive under tension, against a lattice that in an alloy is interpolated linearly between calculated ones.", "barriers_from_the_first_layer_into_the_second_eV": {"r²SCAN": {"electrons": -0.491, "holes": 0.133}, "HSE06": {"electrons": -0.469, "holes": 0.107}, "dielectric-dependent hybrid": {"electrons": -0.535, "holes": -0.003}, "that hybrid with spin–orbit coupling": {"electrons": -0.535, "holes": -0.004}}, "calculated_alignment": "between straddling and staggered, as one barrier is under 0.1 eV", "layers": [{"material": "β-Al₀.₇₅Ga₁.₂₅O₃", "is_an_ordered_model_of_an_alloy": true, "strains_along_the_cell_vectors_in_the_plane_percent": [0.82, 0.93], "principal_strains_in_the_plane_percent": [0.81, 0.96], "strain_along_the_growth_percent": -1.03, "mean_bonds_A": {"Al–O": 1.939, "Ga–O": 1.992, "Ga–O in tetrahedra": 1.847}, "electronic_permittivity_r2scan": 3.46, "share_of_exact_exchange": 0.289, "orbitals_of_the_edges_r2scan": {"valence": {"O 2p": 0.985, "Ga 4p": 0.005}, "conduction": {"O 2s": 0.304, "O 2p": 0.053, "Al 3s": 0.129, "Ga 4s": 0.495, "Ga 4p": 0.016}}, "gap_eV": {"r²SCAN": 3.568, "HSE06": 4.713, "dielectric-dependent hybrid": 5.847, "that hybrid with spin–orbit coupling": 5.848}, "structure_before_relaxing_A": {"symbols": ["O", "O", "O", "O", "O", "O", "O", "O", "O", "O", "O", "O", "Al", "Al", "Al", "Ga", "Ga", "Ga", "Ga", "Ga"], "cell": [[5.785, 0.0, 0.0], [-2.9179, 11.843862, 0.0], [0.0, 0.0, 2.975213]], "positions": [[0.154896, 1.954237, 0.0], [2.752158, 2.048988, 0.0], [0.039466, 5.874555, 0.0], [2.827633, 5.969306, 0.0], [0.114941, 9.794874, 0.0], [2.712203, 9.889625, 0.0], [4.286583, 0.047375, 1.487607], [1.573892, 3.872943, 1.487607], [4.171153, 3.967694, 1.487607], [-1.304054, 7.876168, 1.487607], [1.293208, 7.970919, 1.487607], [-1.419484, 11.796486, 1.487607], [2.976424, 4.026913, 0.0], [-0.109324, 7.816949, 0.0], [1.349626, 1.895018, 1.487607], [1.517474, 9.948844, 1.487607], [4.336464, 1.065948, 0.0], [-1.469364, 10.777914, 0.0], [-0.010414, 4.855983, 1.487607], [2.877514, 6.987878, 1.487607]]}, "structure_after_relaxing_A": {"symbols": ["O", "O", "O", "O", "O", "O", "O", "O", "O", "O", "O", "O", "Al", "Al", "Al", "Ga", "Ga", "Ga", "Ga", "Ga"], "cell": [[5.785, 0.0, 0.0], [-2.9179, 11.843862, 0.0], [0.0, 0.0, 2.96015]], "positions": [[0.214861, 1.959592, -0.0], [2.740147, 2.099738, -0.0], [0.02911, 5.90892, -0.0], [2.821825, 5.890413, -0.0], [0.083096, 9.738866, -0.0], [2.730902, 9.892472, -0.0], [4.289339, 0.056645, 1.480075], [1.583098, 3.847667, 1.480075], [4.12092, 3.977496, 1.480075], [-1.268194, 7.814347, 1.480075], [1.261799, 7.938604, 1.480075], [-1.408638, 11.886371, 1.480075], [2.942292, 4.033036, -0.0], [-0.099669, 7.778063, -0.0], [1.387064, 1.915685, 1.480075], [1.494576, 9.956505, 1.480075], [4.355614, 1.136865, -0.0], [-1.458576, 10.804021, -0.0], [-0.027605, 4.828384, 1.480075], [2.879034, 6.974926, 1.480075]]}}, {"material": "β-Al₀.₂₅Ga₁.₇₅O₃", "is_an_ordered_model_of_an_alloy": true, "strains_along_the_cell_vectors_in_the_plane_percent": [0.0, 0.0], "principal_strains_in_the_plane_percent": [0.0, 0.0], "strain_along_the_growth_percent": -0.18, "mean_bonds_A": {"Al–O": 1.942, "Ga–O": 1.993, "Ga–O in tetrahedra": 1.843}, "electronic_permittivity_r2scan": 3.66, "share_of_exact_exchange": 0.273, "orbitals_of_the_edges_r2scan": {"valence": {"O 2p": 0.985, "Ga 4p": 0.005, "Ga 3d": 0.006}, "conduction": {"O 2s": 0.314, "O 2p": 0.026, "Al 3s": 0.039, "Ga 4s": 0.607, "Ga 4p": 0.013}}, "gap_eV": {"r²SCAN": 3.211, "HSE06": 4.351, "dielectric-dependent hybrid": 5.309, "that hybrid with spin–orbit coupling": 5.31}, "structure_before_relaxing_A": {"symbols": ["O", "O", "O", "O", "O", "O", "O", "O", "O", "O", "O", "O", "Al", "Ga", "Ga", "Ga", "Ga", "Ga", "Ga", "Ga"], "cell": [[5.785, 0.0, 0.0], [-2.9179, 11.843862, 0.0], [0.0, 0.0, 3.023]], "positions": [[0.154896, 1.954237, 0.0], [2.752158, 2.048988, 0.0], [0.039466, 5.874555, 0.0], [2.827633, 5.969306, 0.0], [0.114941, 9.794874, 0.0], [2.712203, 9.889625, 0.0], [4.286583, 0.047375, 1.5115], [1.573892, 3.872943, 1.5115], [4.171153, 3.967694, 1.5115], [-1.304054, 7.876168, 1.5115], [1.293208, 7.970919, 1.5115], [-1.419484, 11.796486, 1.5115], [2.976424, 4.026913, 0.0], [-0.109324, 7.816949, 0.0], [1.349626, 1.895018, 1.5115], [1.517474, 9.948844, 1.5115], [4.336464, 1.065948, 0.0], [-1.469364, 10.777914, 0.0], [-0.010414, 4.855983, 1.5115], [2.877514, 6.987878, 1.5115]]}, "structure_after_relaxing_A": {"symbols": ["O", "O", "O", "O", "O", "O", "O", "O", "O", "O", "O", "O", "Al", "Ga", "Ga", "Ga", "Ga", "Ga", "Ga", "Ga"], "cell": [[5.785, 0.0, 0.0], [-2.9179, 11.843862, 0.0], [0.0, 0.0, 3.017484]], "positions": [[0.157082, 1.990999, 0.0], [2.77587, 2.116999, 0.0], [0.026928, 5.853687, 0.0], [2.831387, 5.894978, 0.0], [0.114387, 9.785463, 0.0], [2.722528, 9.902598, 0.0], [4.29579, 0.057468, 1.508742], [1.608932, 3.893944, 1.508742], [4.114843, 3.992403, 1.508742], [-1.323788, 7.848258, 1.508742], [1.297678, 7.954128, 1.508742], [-1.413045, 11.827394, 1.508742], [2.962351, 4.040322, 0.0], [-0.109235, 7.778723, 0.0], [1.374997, 1.91109, 1.508742], [1.513877, 9.958215, 1.508742], [4.33982, 1.100389, 0.0], [-1.459147, 10.781283, 0.0], [-0.02691, 4.808947, 1.508742], [2.86665, 6.941329, 1.508742]]}}], "superlattice": {"thicknesses_A": {"β-Al₀.₂₅Ga₁.₇₅O₃": 10.6, "β-Al₀.₇₅Ga₁.₂₅O₃": 10.4}, "atoms_held": [2, 5, 9, 12, 16, 19, 22, 25, 29, 32, 36, 39, 44, 47, 50, 53, 58, 61, 64, 67, 71, 74, 78, 81, 85, 88, 93, 96, 100, 103, 107, 110, 113, 116, 121, 124, 127, 130, 135, 138], "structure_before_relaxing_A": {"symbols": ["O", "O", "O", "O", "O", "O", "O", "O", "O", "O", "O", "O", "O", "O", "O", "O", "O", "O", "O", "O", "O", "O", "O", "O", "O", "O", "O", "O", "O", "O", "O", "O", "O", "O", "O", "O", "O", "O", "O", "O", "O", "O", "Al", "Al", "Al", "Al", "Ga", "Ga", "Ga", "Ga", "Ga", "Ga", "Ga", "Ga", "Ga", "Ga", "Ga", "Ga", "Ga", "Ga", "Ga", "Ga", "Ga", "Ga", "Ga", "Ga", "Ga", "Ga", "Ga", "Ga", "O", "O", "O", "O", "O", "O", "O", "O", "O", "O", "O", "O", "O", "O", "O", "O", "O", "O", "O", "O", "O", "O", "O", "O", "O", "O", "O", "O", "O", "O", "O", "O", "O", "O", "O", "O", "O", "O", "O", "O", "O", "O", "Al", "Al", "Al", "Al", "Al", "Al", "Al", "Al", "Al", "Al", "Al", "Ga", "Ga", "Ga", "Ga", "Ga", "Ga", "Ga", "Ga", "Ga", "Ga", "Ga", "Ga", "Ga", "Ga", "Ga", "Ga", "Ga"], "cell": [[5.785, 0.0, 0.0], [-2.9179, 11.843862, 0.0], [0.0, 0.0, 20.921719]], "positions": [[0.157082, 1.990999, 0.0], [0.157082, 1.990999, 3.017484], [0.157082, 1.990999, 6.034968], [0.157082, 1.990999, 9.052452], [2.77587, 2.116999, 3.017484], [2.77587, 2.116999, 6.034968], [2.77587, 2.116999, 9.052452], [0.026928, 5.853687, 0.0], [0.026928, 5.853687, 3.017484], [0.026928, 5.853687, 6.034968], [0.026928, 5.853687, 9.052452], [2.831387, 5.894978, 3.017484], [2.831387, 5.894978, 6.034968], [2.831387, 5.894978, 9.052452], [0.114387, 9.785463, 0.0], [0.114387, 9.785463, 3.017484], [0.114387, 9.785463, 6.034968], [0.114387, 9.785463, 9.052452], [2.722528, 9.902598, 3.017484], [2.722528, 9.902598, 6.034968], [2.722528, 9.902598, 9.052452], [4.29579, 0.057468, 1.508742], [4.29579, 0.057468, 4.526226], [4.29579, 0.057468, 7.54371], [1.608932, 3.893944, 1.508742], [1.608932, 3.893944, 4.526226], [1.608932, 3.893944, 7.54371], [1.608932, 3.893944, 10.561194], [4.114843, 3.992403, 1.508742], [4.114843, 3.992403, 4.526226], [4.114843, 3.992403, 7.54371], [-1.323788, 7.848258, 1.508742], [-1.323788, 7.848258, 4.526226], [-1.323788, 7.848258, 7.54371], [-1.323788, 7.848258, 10.561194], [1.297678, 7.954128, 1.508742], [1.297678, 7.954128, 4.526226], [1.297678, 7.954128, 7.54371], [-1.413045, 11.827394, 1.508742], [-1.413045, 11.827394, 4.526226], [-1.413045, 11.827394, 7.54371], [-1.413045, 11.827394, 10.561194], [2.962351, 4.040322, 0.0], [2.962351, 4.040322, 3.017484], [2.962351, 4.040322, 6.034968], [2.962351, 4.040322, 9.052452], [-0.109235, 7.778723, 3.017484], [-0.109235, 7.778723, 6.034968], [-0.109235, 7.778723, 9.052452], [1.374997, 1.91109, 1.508742], [1.374997, 1.91109, 4.526226], [1.374997, 1.91109, 7.54371], [1.513877, 9.958215, 1.508742], [1.513877, 9.958215, 4.526226], [1.513877, 9.958215, 7.54371], [1.513877, 9.958215, 10.561194], [4.33982, 1.100389, 0.0], [4.33982, 1.100389, 3.017484], [4.33982, 1.100389, 6.034968], [4.33982, 1.100389, 9.052452], [-1.459147, 10.781283, 3.017484], [-1.459147, 10.781283, 6.034968], [-1.459147, 10.781283, 9.052452], [-0.02691, 4.808947, 1.508742], [-0.02691, 4.808947, 4.526226], [-0.02691, 4.808947, 7.54371], [2.86665, 6.941329, 1.508742], [2.86665, 6.941329, 4.526226], [2.86665, 6.941329, 7.54371], [2.86665, 6.941329, 10.561194], [0.214861, 1.959592, 12.041269], [0.214861, 1.959592, 15.001419], [0.214861, 1.959592, 17.961569], [2.740147, 2.099738, 12.041269], [2.740147, 2.099738, 15.001419], [2.740147, 2.099738, 17.961569], [2.740147, 2.099738, 0.0], [0.02911, 5.90892, 12.041269], [0.02911, 5.90892, 15.001419], [0.02911, 5.90892, 17.961569], [2.821825, 5.890413, 12.041269], [2.821825, 5.890413, 15.001419], [2.821825, 5.890413, 17.961569], [2.821825, 5.890413, 0.0], [0.083096, 9.738866, 12.041269], [0.083096, 9.738866, 15.001419], [0.083096, 9.738866, 17.961569], [2.730902, 9.892472, 12.041269], [2.730902, 9.892472, 15.001419], [2.730902, 9.892472, 17.961569], [2.730902, 9.892472, 0.0], [4.289339, 0.056645, 10.561194], [4.289339, 0.056645, 13.521344], [4.289339, 0.056645, 16.481494], [4.289339, 0.056645, 19.441644], [1.583098, 3.847667, 13.521344], [1.583098, 3.847667, 16.481494], [1.583098, 3.847667, 19.441644], [4.12092, 3.977496, 10.561194], [4.12092, 3.977496, 13.521344], [4.12092, 3.977496, 16.481494], [4.12092, 3.977496, 19.441644], [-1.268194, 7.814347, 13.521344], [-1.268194, 7.814347, 16.481494], [-1.268194, 7.814347, 19.441644], [1.261799, 7.938604, 10.561194], [1.261799, 7.938604, 13.521344], [1.261799, 7.938604, 16.481494], [1.261799, 7.938604, 19.441644], [1.509262, 0.042509, 13.521344], [1.509262, 0.042509, 16.481494], [1.509262, 0.042509, 19.441644], [2.942292, 4.033036, 12.041269], [2.942292, 4.033036, 15.001419], [2.942292, 4.033036, 17.961569], [-0.099669, 7.778063, 12.041269], [-0.099669, 7.778063, 15.001419], [-0.099669, 7.778063, 17.961569], [-0.099669, 7.778063, 0.0], [1.387064, 1.915685, 10.561194], [1.387064, 1.915685, 13.521344], [1.387064, 1.915685, 16.481494], [1.387064, 1.915685, 19.441644], [1.494576, 9.956505, 13.521344], [1.494576, 9.956505, 16.481494], [1.494576, 9.956505, 19.441644], [4.355614, 1.136865, 12.041269], [4.355614, 1.136865, 15.001419], [4.355614, 1.136865, 17.961569], [-1.458576, 10.804021, 12.041269], [-1.458576, 10.804021, 15.001419], [-1.458576, 10.804021, 17.961569], [-1.458576, 10.804021, 0.0], [-0.027605, 4.828384, 10.561194], [-0.027605, 4.828384, 13.521344], [-0.027605, 4.828384, 16.481494], [-0.027605, 4.828384, 19.441644], [2.879034, 6.974926, 13.521344], [2.879034, 6.974926, 16.481494], [2.879034, 6.974926, 19.441644]]}, "structure_after_relaxing_A": {"symbols": ["O", "O", "O", "O", "O", "O", "O", "O", "O", "O", "O", "O", "O", "O", "O", "O", "O", "O", "O", "O", "O", "O", "O", "O", "O", "O", "O", "O", "O", "O", "O", "O", "O", "O", "O", "O", "O", "O", "O", "O", "O", "O", "Al", "Al", "Al", "Al", "Ga", "Ga", "Ga", "Ga", "Ga", "Ga", "Ga", "Ga", "Ga", "Ga", "Ga", "Ga", "Ga", "Ga", "Ga", "Ga", "Ga", "Ga", "Ga", "Ga", "Ga", "Ga", "Ga", "Ga", "O", "O", "O", "O", "O", "O", "O", "O", "O", "O", "O", "O", "O", "O", "O", "O", "O", "O", "O", "O", "O", "O", "O", "O", "O", "O", "O", "O", "O", "O", "O", "O", "O", "O", "O", "O", "O", "O", "O", "O", "O", "O", "Al", "Al", "Al", "Al", "Al", "Al", "Al", "Al", "Al", "Al", "Al", "Ga", "Ga", "Ga", "Ga", "Ga", "Ga", "Ga", "Ga", "Ga", "Ga", "Ga", "Ga", "Ga", "Ga", "Ga", "Ga", "Ga"], "cell": [[5.785, 0.0, 0.0], [-2.9179, 11.843862, 0.0], [0.0, 0.0, 20.921719]], "positions": [[0.186586, 1.970907, -0.041496], [0.15639, 1.990735, 3.014403], [0.157082, 1.990999, 6.034968], [0.188901, 1.973288, 9.105615], [2.774129, 2.120573, 3.014379], [2.77587, 2.116999, 6.034968], [2.760154, 2.109917, 9.093799], [0.031352, 5.907891, 0.021358], [0.028614, 5.859426, 3.024191], [0.026928, 5.853687, 6.034968], [0.027255, 5.85461, 9.041432], [2.838098, 5.903919, 3.012273], [2.831387, 5.894978, 6.034968], [2.82775, 5.896592, 9.050784], [0.088838, 9.737073, 0.011746], [0.111456, 9.780197, 3.015828], [0.114387, 9.785463, 6.034968], [0.108739, 9.789314, 9.050075], [2.721996, 9.88955, 3.016863], [2.722528, 9.902598, 6.034968], [2.730575, 9.900184, 9.048739], [4.294995, 0.060148, 1.511844], [4.29579, 0.057468, 4.526226], [4.303429, 0.066824, 7.548477], [1.603948, 3.895579, 1.510126], [1.608932, 3.893944, 4.526226], [1.606124, 3.888879, 7.546566], [1.586115, 3.847319, 10.55071], [4.121699, 3.988761, 1.510778], [4.114843, 3.992403, 4.526226], [4.113432, 3.980988, 7.545795], [-1.291329, 7.828612, 1.454906], [-1.323788, 7.848258, 4.526226], [-1.324818, 7.847724, 7.547337], [-1.296203, 7.828307, 10.602781], [1.282924, 7.948, 1.465143], [1.297678, 7.954128, 4.526226], [1.296027, 7.958437, 7.548025], [-1.411799, 11.827448, 1.52052], [-1.413045, 11.827394, 4.526226], [-1.412083, 11.833247, 7.536399], [-1.408425, 11.884825, 10.538688], [2.955109, 4.039014, 0.014167], [2.962661, 4.043093, 3.016791], [2.962351, 4.040322, 6.034968], [2.95279, 4.035938, 9.050406], [-0.116479, 7.779185, 3.003274], [-0.109235, 7.778723, 6.034968], [-0.11716, 7.780583, 9.06438], [1.367758, 1.912029, 1.497684], [1.374997, 1.91109, 4.526226], [1.367748, 1.911347, 7.557114], [1.505485, 9.955711, 1.512671], [1.513877, 9.958215, 4.526226], [1.514618, 9.961232, 7.54398], [1.506716, 9.95872, 10.545143], [4.347406, 1.117674, 0.010793], [4.336751, 1.104239, 3.019894], [4.33982, 1.100389, 6.034968], [4.348403, 1.118361, 9.054308], [-1.463694, 10.778911, 3.021993], [-1.459147, 10.781283, 6.034968], [-1.459461, 10.803467, 9.053413], [-0.026998, 4.829878, 1.508086], [-0.02691, 4.808947, 4.526226], [-0.031244, 4.807329, 7.539609], [2.874622, 6.958664, 1.505594], [2.86665, 6.941329, 4.526226], [2.863252, 6.944097, 7.542334], [2.87192, 6.957704, 10.551825], [0.219574, 1.953676, 12.037785], [0.214861, 1.959592, 15.001419], [0.21706, 1.952293, 17.958396], [2.743768, 2.097219, 12.034746], [2.740147, 2.099738, 15.001419], [2.742644, 2.100227, 17.962132], [2.759024, 2.110318, -0.02839], [0.030505, 5.906139, 12.027568], [0.02911, 5.90892, 15.001419], [0.031717, 5.908299, 17.965213], [2.815453, 5.884453, 12.037993], [2.821825, 5.890413, 15.001419], [2.820223, 5.894875, 17.964979], [2.824427, 5.891452, 0.013422], [0.085275, 9.742872, 12.037485], [0.083096, 9.738866, 15.001419], [0.082209, 9.736319, 17.965652], [2.730593, 9.909421, 12.03462], [2.730902, 9.892472, 15.001419], [2.729763, 9.895642, 17.967083], [2.721881, 9.903556, 0.015229], [4.290096, 0.054818, 10.546514], [4.288614, 0.060729, 13.517383], [4.289339, 0.056645, 16.481494], [4.283152, 0.04881, 19.445395], [1.582426, 3.844913, 13.516803], [1.583098, 3.847667, 16.481494], [1.584636, 3.851629, 19.444488], [4.112954, 3.990405, 10.54727], [4.120731, 3.979707, 13.516389], [4.12092, 3.977496, 16.481494], [4.121086, 3.994594, 19.447596], [-1.266988, 7.808698, 13.525109], [-1.268194, 7.814347, 16.481494], [-1.263201, 7.809961, 19.444054], [1.279913, 7.94892, 10.592008], [1.263439, 7.939017, 13.522051], [1.261799, 7.938604, 16.481494], [1.265385, 7.935469, 19.4462], [1.512868, 0.041719, 13.517312], [1.509262, 0.042509, 16.481494], [1.511043, 0.038494, 19.456301], [2.941654, 4.030783, 12.032389], [2.942292, 4.033036, 15.001419], [2.943493, 4.037724, 17.966552], [-0.094072, 7.780505, 12.052517], [-0.099669, 7.778063, 15.001419], [-0.098597, 7.776631, 17.959706], [-0.092151, 7.777705, -0.002728], [1.39291, 1.916726, 10.562125], [1.387907, 1.914371, 13.522261], [1.387064, 1.915685, 16.481494], [1.39313, 1.918173, 19.431788], [1.495506, 9.960363, 13.515987], [1.494576, 9.956505, 16.481494], [1.493904, 9.952808, 19.450763], [4.359742, 1.131675, 12.030183], [4.355614, 1.136865, 15.001419], [4.356886, 1.132356, 17.966271], [-1.453006, 10.809596, 12.029612], [-1.458576, 10.804021, 15.001419], [-1.457785, 10.806676, 17.967511], [-1.456811, 10.786915, 0.010958], [-0.027013, 4.814212, 10.549588], [-0.026776, 4.831357, 13.515478], [-0.027605, 4.828384, 16.481494], [-0.022389, 4.83382, 19.4529], [2.879579, 6.971407, 13.517448], [2.879034, 6.974926, 16.481494], [2.883679, 6.971462, 19.451126]]}}, "run_times": ["r²SCAN relaxation of a strained layer in the DFT code, 2 runs (20 atoms): 31 to 49 s each on 16 vCPUs (AMD EPYC).", "r²SCAN bands and permittivity of a strained layer in the DFT code, 2 runs (20 atoms): 107 to 200 s each on 16 vCPUs (AMD EPYC, Intel Xeon).", "r²SCAN, HSE06, dielectric-dependent hybrid and spin–orbit levels of a strained layer in the DFT code, 2 runs (20 atoms): 101 to 144 s each on 16 vCPUs (AMD EPYC, Intel Xeon).", "r²SCAN relaxation of the superlattice (140 atoms): 108 s on 16 vCPUs (Intel Xeon)."]}